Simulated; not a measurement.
{"formula": "GeVTe4", "space_group": "Cmc2_1", "property": "one free layer's structure and bands, and the energy to peel it off the crystal", "method": {"name": "r²SCAN+rVV10, with HSE06 for the gap that is marked so", "program": "dft", "known_error": "Layers with moments or a Hubbard U are all but untested against measurement, and in our tests of r²SCAN+rVV10 on others its exfoliation energies lay within the wide scatter of measurements for three crystals and 35% under the one measurement for a fourth, the gaps of 11 monolayers were on average a fifth narrower than tunnelling spectra give on a substrate (which itself narrows them), and the ionisation energies of three dichalcogenides were within 0.15 eV of the usual values on a substrate, so that with the narrow gaps their affinities came out 0.4 to 0.6 eV too large, while wide-gap BN's ionisation energy was 1.5 eV too small. Those tests were all without HSE06."}, "notes": ["The layer's other figures leave out spin–orbit coupling.", "The free layer keeps the order of spins that it has within the crystal, and no other was tried.", "The shortest contact between the crystal's layers is Te–Te.", "The layer was relaxed with about 14 Å of vacuum between its images, keeping its symmetry, and wasn't tested for distortions or unstable vibrations. Its cell is converged to about 0.3% by its stress, with any steps made between relaxations in fixed cells.", "The space group and the ground state are the bulk crystal's, as are the sizes of the errors in the later notes, though their warnings about the method hold for the layer too.", "The remaining notes are on the crystal's structure and ground state.", "Without a U, the gap in r²SCAN+rVV10 of a compound with moments on an open d shell can be several times too narrow.", "r²SCAN+rVV10 can choose the wrong magnetic order, or give one to a crystal that really has none."], "caution": "Some of these results are doubtful; see the notes after them.", "values": {"exfoliation_energy_meV_per_Å2": 21.9, "exfoliation_energy_meV_per_atom": 77, "layer_band_gap_eV": 0.6, "layer_gap_is_direct": true, "layer_valence_top_at": "Γ", "layer_conduction_bottom_at": "Γ", "layer_band_gap_hse06_eV": 0.82, "layer_band_gap_with_spin_orbit_eV": 0.51, "layer_ionisation_energy_eV": 4.79, "layer_electron_affinity_eV": 4.19, "layer_magnetic_order": "antiferromagnetic", "layer_thickness_between_outermost_nuclei_Å": 7.02, "layer_strain_when_freed_percent": {"least": -0.7, "greatest": -0.5}, "layer_spacing_in_the_crystal_Å": 7.94, "shortest_contact_between_layers_Å": 3.69}, "structure": {"free_layer": {"layer_group_in_its_standard_setting": "pm2_1n", "cell": {"a": 3.918, "b": 10.655, "gamma": 90.0}, "columns": ["element", "x", "y", "height_Å", "moment_within_its_sphere_μB"], "atoms": [["Ge", 0.5, 0.5001, -0.273, 0.04], ["Ge", 0.0, 0.0001, 0.273, -0.04], ["V", 0.0, 0.1828, -1.497, 1.56], ["V", 0.5, 0.6828, 1.497, -1.56], ["Te", 0.5, 0.2218, -3.511, -0.09], ["Te", 0.5, 0.9968, -2.35, -0.09], ["Te", 0.0, 0.457, -2.042, -0.04], ["Te", 0.0, 0.7559, -0.351, 0.05], ["Te", 0.5, 0.2559, 0.351, -0.05], ["Te", 0.5, 0.9569, 2.042, 0.04], ["Te", 0.0, 0.4968, 2.35, 0.09], ["Te", 0.0, 0.7218, 3.511, 0.09]], "relaxed_in": "r²SCAN+rVV10"}, "bulk_crystal": {"cell": {"a": 3.937, "b": 15.878, "c": 10.725}, "sites": [["Ge", "4a", 0, 0.2319, 0], ["V", "4a", 0, 0.3432, 0.1836], ["Te", "4a", 0, 0.0273, 0.7183], ["Te", "4a", 0, 0.1067, 0.4988], ["Te", "4a", 0, 0.2733, 0.7563], ["Te", "4a", 0, 0.3781, 0.4538]], "relaxed_in": "r²SCAN+rVV10", "starting_structure": "a calculated one from the Open Quantum Materials Database"}}, "ground_state": {"method": "r²SCAN+rVV10", "program": "dft", "energy_above_hull_meV_per_atom": 64, "magnetic_order": "antiferromagnetic"}, "notes_on_the_results": {"notes": ["Where the edges lie is less sure than the gap, since other valleys may come close.", "In HSE06, by the DFT code, at the same positions and without spin–orbit coupling, the layer's gap is 0.82 eV. The crystal's gap in HSE06 is 0.70 eV.", "In the DFT code's r²SCAN+rVV10, the layer's gap is 0.51 eV with spin–orbit coupling and 0.60 eV without. The run with the coupling was started with the spins along the layer's normal."]}, "run_times": {"this_property": ["r²SCAN+rVV10 single point, 9 runs (spin-polarised): from 17 s (12 atoms, 24 k-points, cell with vacuum) to 78 s (24 atoms, 72 k-points) on 16 vCPUs (AMD EPYC), summing to 7.8 min.", "r²SCAN+rVV10 relaxation in a fixed cell, 4 runs (12 atoms, 24 k-points, spin-polarised, cell with vacuum): from 25 s to 31 s (both of those: 5 steps) on 16 vCPUs (AMD EPYC), summing to 1.9 min.", "r²SCAN+rVV10 single point with band energies, 5 runs (12 atoms, spin-polarised, cell with vacuum): from 21 s (16 k-points, bands at 12 k-points) to 90 s (24 k-points, bands at 66 k-points) on 16 vCPUs (AMD EPYC), summing to 3.8 min.", "HSE06 single point with band energies, 2 runs (spin-polarised): 63 s (12 atoms, 10 k-points, bands at 4 k-points, cell with vacuum) and 78 s (24 atoms, 12 k-points, bands at 3 k-points) on 32 vCPUs (AMD EPYC).", "PBEsol+U single point, 10 runs (6 k-points, spin-polarised): from 13 s (24 atoms) to 28 s (12 atoms, cell with vacuum) on 4 vCPUs (AMD EPYC), summing to 3.6 min.", "PBEsol+U search for the lowest filling of the orbitals, 2 runs (6 k-points, spin-polarised, light settings): 57 s (24 atoms) and 93 s (12 atoms, cell with vacuum) on 4 vCPUs (AMD EPYC).", "HSE06 single point, 2 runs (spin-polarised): 42 s (12 atoms, 10 k-points, cell with vacuum) and 64 s (24 atoms, 12 k-points) on 32 vCPUs (AMD EPYC).", "r²SCAN+rVV10+SOC single point with band energies (12 atoms, 16 k-points, bands at 12 k-points, cell with vacuum): 66 s on 16 vCPUs (AMD EPYC).", "Together these used 6.5 vCPU-hours."]}}